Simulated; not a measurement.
{"material": "amorphous Ta₂Zr₂O₉ on Ge", "family": "amorphous insulators on silicon, germanium and other cubic channels", "design": {"channel": "Ge", "host": "Ta", "guest": "Zr", "share": 0.5, "nitrogen": 0}, "what": "band alignment of amorphous Ta₂Zr₂O₉ and Ge(001), as the mean of 10 stacks", "method": "A stack is periodic, with two abrupt interfaces on Ge(001), and has no native oxide, interlayer, hydrogen or fixed charge. The insulator has just enough extra anions to take the electrons of the faces' cut bonds. The insulator was melted and quenched between the faces by the learned potential PET-MAD, with every mass set to 25 u, under restraints that keep the channel whole, its back bonds free of anions, the anions apart and the film unpolarised. Then r²SCAN relaxed it for up to about eight steps at one k-point, with the channel's inner planes held, and lined up the two sides by the potentials at their atoms. The insulator's edges are medians over 6 cells of the glass alone, which PET-MAD quenched and r²SCAN relaxed. They are from PBE0 with 1/ε∞ of exact exchange, in one snapshot of PET-MAD's zero-point and 300 K vibrations. The channel's edges are HSE06's at r²SCAN's lattice, with the valence edge raised as spin–orbit coupling raises r²SCAN's. The code is our DFT code, but for the channel's lattice and spin–orbit shift and the glass's ε∞, which are VASP's. The optical permittivity is from r²SCAN in VASP.", "check_against_measurements": {"summary": "This method failed its check, against internal photoemission from one group on 12 channels and photoemission from seven groups on silicon. Between channels, a change in the insulator's conduction edge over the channel's valence edge was 0.68 eV off (root mean square), where 0.5 was allowed and predicting no change gives 0.70. A change of insulator was 0.69 eV off for electrons, against 0.64, and 0.87 for holes, against 0.92. Without silica, both were about twice as far off as predicting no change. Against internal photoemission, the conduction edges of insulators other than silica lay 0.5 eV too low on silicon, on average, and 0.5 eV too high on germanium. Barriers for holes were 0.7 eV too high on average, and Al₂O₃'s and HfO₂'s on silicon 0.9 to 2.3 eV too high. Nine of the alloy channels weren't compared, SiGe among them. The channel's gap, which the barrier for electrons subtracts, is unchecked, as are the density, the permittivity and the bonds.", "properties": {}}, "caveats": ["The potential feels no long-range field, and it sets where the ions near the interface end up, and so the interface's dipole. Melting eight pairs again in r²SCAN moved their mean barriers by up to 0.7 eV, and the standard errors leave that out.", "A stack has a gap if r²SCAN gives it over 0.3 eV at its one k-point. The others are averaged in, and the mean is unsound if they are the majority.", "By our own rule, a cell is partly crystallised if its cations' strongest Bragg peak is over half a perfect crystal's. Glassy ones have 0.15 to 0.4 of it, and some lie between.", "The hybrid's gaps of these glasses can miss those of real films by about 2 eV either way. Silica's is 9.9 eV against a measured 8.9 (Afanas'ev and Stesmans, 2000)."], "percent_of_stacks_with_a_gap": 100.0, "channel_gap_ev": 0.618, "values": {"electron_barrier_ev": 1.91, "hole_barrier_ev": 3.024, "insulator_gap_ev": 5.551, "density_g_cm3": 6.254, "optical_permittivity": 4.12}, "standard_errors_of_sampling": {"electron_barrier_ev": 0.106, "hole_barrier_ev": 0.121, "insulator_gap_ev": 0.079, "density_g_cm3": 0.069, "optical_permittivity": 0.072}, "standard_deviation_between_stacks_ev": 0.318, "with_the_glass_edges_from": {"r2scan": {"electron_barrier_ev": 1.313, "hole_barrier_ev": 2.195}, "hse06": {"electron_barrier_ev": 1.695, "hole_barrier_ev": 2.883}, "dielectric_dependent_pbe0_at_rest": {"electron_barrier_ev": 2.063, "hole_barrier_ev": 3.256}}, "partly_crystallised_but_counted_with_the_rest": {"stacks": "0 of 10", "cells_of_the_glass": "0 of 6"}, "definitions": "The barrier for holes is the channel's valence edge less the insulator's, and that for electrons is the insulator's conduction edge less the channel's. By our own rule, the glass's valence edge passes over one filled level for every 20 anions, which in oxides usually puts it 0.2 to 0.7 eV under the highest, and with nitrogen can put it further. Its conduction edge passes over up to as many empty levels that are spread over fewer than ten atoms.", "run_times": ["r²SCAN and HSE06 on the channel's crystal in our DFT code (8 atoms): 44 s on 16 vCPUs (Intel Xeon).", "melt, quench and vibrations of the glass with PET-MAD, 6 runs (104 atoms): 978 to 2,252 s each on 4 vCPUs (AMD EPYC, Intel Xeon).", "r²SCAN relaxation of the glass in our DFT code, 6 runs (104 atoms): 138 to 628 s each on 16 vCPUs (AMD EPYC, Intel Xeon).", "levels of the glass in our DFT code, once with HSE06 and twice with dielectric-dependent PBE0, 6 runs (104 atoms): 210 to 450 s each on 16 vCPUs (AMD EPYC).", "melt and quench of the insulator on the channel with PET-MAD, 10 runs (221 atoms): 665 to 1,558 s each on 16 vCPUs (AMD EPYC, Intel Xeon).", "r²SCAN relaxation of the stack in our DFT code, 10 runs (221 atoms): 251 to 601 s each on 16 vCPUs (AMD EPYC, Intel Xeon)."]}